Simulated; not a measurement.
{"formula": "Cr2FePd8", "space_group": "C2/m", "property": "magnetic ground state among collinear orders", "method": {"name": "r²SCAN", "program": "dft", "known_error": "On metals of V to Ni other than oxides and halides in our tests, it told rightly whether a magnet has a net moment or is an antiferromagnet in 82 of 96, made strong magnets' net moments 14% too large on average, and gave moments to 13 of 22 that have no magnetic order. Its competing phases and elements may have used any of our builds. Put on one zero, their energies agreed within 0.13 meV per atom in nine of ten, but about one magnetic run in fifty ended in another state."}, "notes": ["The moments are spins alone, and a site's is that within a sphere whose radius is about 0.4 of its atom's shortest bond.", "A label such as Pd1 counts that element's sites, in the structure's order.", "r²SCAN puts the magnetic metals Cr, Fe and Co too low in energy beside many of their compounds, so one that has been made can seem unstable, most of all where that element is among its competing phases.", "Plain r²SCAN's moments in the antiferromagnetic metals that we tested were about right where the measured ones are large, but 1 to 2 μB too high where those are about 2 μB or less. Plain r²SCAN also gives moments, small or large, to many metals that have no magnetic order."], "caution": "Some of these results are doubtful; see the notes after them.", "structure": {"cell": {"a": 13.858, "b": 3.94, "c": 6.122, "beta": 106.06}, "sites": [["Cr", "4i", 0.2752, 0, 0.3598], ["Fe", "2a", 0, 0, 0], ["Pd", "4i", 0.0949, 0, 0.4513], ["Pd", "4i", 0.1793, 0, 0.9145], ["Pd", "4i", 0.3605, 0, 0.813], ["Pd", "4i", 0.4565, 0, 0.2683]], "relaxed_in": "r²SCAN", "starting_structure": "a calculated one from the Alexandria database"}, "values": {"magnetic_order": "antiferromagnetic", "kind_of_order_is_decided_in_this_method": true, "net_moment_μB_per_formula_unit": 0.0, "site_moments_μB": {"Cr": [3.28, -3.28], "Fe": [3.56, -3.56], "Pd1": [0.1, -0.1], "Pd2": [0.06, -0.06], "Pd3": [0.09, -0.09], "Pd4": [0.16, -0.16]}, "list_of_orders": [{"order": "the ground state's order (spins opposed in all of the Cr–Cr pairs at 2.93 Å, none of the Cr–Fe pairs at 3.83 Å and all of the Cr–Cr pairs at 4.62 Å)", "energy_meV_per_magnetic_atom": -160}, {"order": "spins opposed in all of the Cr–Cr pairs at 2.93 Å, half of the Cr–Fe pairs at 3.83 Å and all of the Cr–Cr pairs at 4.62 Å", "energy_meV_per_magnetic_atom": -130}, {"order": "spins opposed in half of the Cr–Cr pairs at 2.93 Å, none of the Cr–Fe pairs at 3.83 Å and half of the Cr–Cr pairs at 4.62 Å", "energy_meV_per_magnetic_atom": -107}, {"order": "Cr opposed to Fe (spins opposed in none of the Cr–Cr pairs at 2.93 Å, all of the Cr–Fe pairs at 3.83 Å and none of the Cr–Cr pairs at 4.62 Å)", "energy_meV_per_magnetic_atom": -73}, {"order": "parallel spins", "energy_meV_per_magnetic_atom": 0}]}, "ground_state": {"method": "r²SCAN", "program": "dft", "energy_above_hull_meV_per_atom": 19}, "notes_on_the_results": {"notes": ["By their coarse meshes of k-points, the list's energies can be several meV off.", "Spins are opposed in all of the Cr–Cr pairs at 2.83 Å and in none of the Cr–Fe pairs at 3.84 Å. The spins form alternating (010) layers, 2.0 Å apart.", "This is the lowest state found from 13 collinear starts. The list's distances and energies, per Cr or Fe atom, are from rougher runs with fewer k-points, on the structure relaxed from parallel spins. With the two compared states relaxed and with the full k-points, this state lies 173 meV per Cr or Fe atom below parallel spins. The list leaves out further states, from −107 up."]}}